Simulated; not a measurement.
{"formula": "Zn12InAl6", "space_group": "R-3m", "property": "plasma frequency and Fermi velocity", "method": {"name": "r²SCAN", "program": "The DFT code and BoltzTraP2 26.3.1", "known_error": "In our tests on 28 metals, its plasma frequencies missed the measured ones by 13% in the median and were mostly too high, most of all in the magnets Fe and FeSn, at 1.7 and 2.6 times the measured."}, "notes": ["BoltzTraP2 interpolated the bands from 1335 irreducible k-points. The sums over the Fermi surface are at 300 K, without spin–orbit coupling. The plasma frequency is Drude's, unscreened. All electrons are taken to have one mean free path λ, which isn't calculated. Correlations that make electrons heavier are left out."], "structure": {"cell": {"a": 11.415, "c": 8.579}, "sites": [["Zn", "18f", 0.3903, 0, 0], ["Zn", "18h", 0.0812, 0.9188, 0.7681], ["In", "3b", 0, 0, 0.5], ["Al", "18h", 0.1315, 0.8685, 0.063]], "relaxed_in": "r²SCAN", "starting_structure": "a calculated one from the Alexandria database"}, "values": {"plasma_frequency_eV": 5.7, "rms_fermi_velocity_1e5_m_per_s": 7.92, "resistivity_times_mean_free_path_1e-16_ohm_m2": 12.9, "lowest_plasma_frequency_eV": 5.39, "highest_plasma_frequency_eV": 5.85, "resistivity_times_mean_free_path_along_best_axis_1e-16_ohm_m2": 12.3, "resistivity_times_mean_free_path_along_worst_axis_1e-16_ohm_m2": 14.2}, "ground_state": {"method": "r²SCAN", "program": "dft", "energy_above_hull_meV_per_atom": 107, "magnetic_order": "none"}, "notes_on_the_results": {"notes": ["The plasma frequency is 5.85 eV in the ab plane and 5.39 along c, with a root mean square of 5.70. On their own k-mesh, these sums have 0.34 states per eV and atom at the Fermi level.", "The resistivity times λ is 12.3 × 10⁻¹⁶ Ω m² in the ab plane and 14.2 along c, with a harmonic mean of 12.9."]}, "run_times": {"this_property": ["r²SCAN single point with band energies, 9 runs (19 atoms, 175 k-points): from 5 s (bands at 34 k-points) to 55 s (bands at 320 k-points) on 16 vCPUs, summing to 4.7 min.", "BoltzTraP2, band interpolation and Boltzmann transport, 5 runs (19 atoms): from 4 s (7 bands, 34 irreducible k-points) to 13 s (8 bands, 1,335 irreducible k-points) on 4 vCPUs (AMD EPYC), summing to 39 s.", "Together these used 77 vCPU-minutes."]}}